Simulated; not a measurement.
{"formula": "TaCo3Zn2", "space_group": "Cmmm", "property": "Bader charges", "method": {"name": "r²SCAN, with Bader's analysis of the density", "program": "our DFT code", "known_error": "In our tests on over 100 crystals, our DFT code's and VASP's mean charges of an element differed by 0.01 e in the median, and by about 0.3 e at most, in perchlorates, where our DFT code's match a calculation with all the electrons."}, "notes": ["Sites are numbered by element in the order of the structure's list, and are given only where an element's atoms differ by 0.05 e or more.", "A Bader charge is not an oxidation state: in a salt it's usually smaller, and in an alloy it also counts how the atoms share the space.", "Our own script averages the atoms' charges, and gives any maximum of the density on a bond between two like atoms of a non-metal or metalloid to those atoms.", "Electrons between the atoms, as in an electride, count as an atom's unless the density has a maximum there.", "The values leave out spin–orbit coupling.", "The remaining notes are on the crystal's structure and ground state.", "r²SCAN puts the magnetic metals Cr, Fe and Co too low in energy beside many of their compounds, so one that has been made can seem unstable, most of all where that element is among its competing phases.", "r²SCAN can give a metal moments that are too large, or that the real one lacks, and can choose the wrong order."], "structure": {"cell": {"a": 4.21, "b": 12.616, "c": 5.668}, "sites": [["Ta", "4i", 0, 0.1593, 0], ["Co", "4k", 0, 0, 0.263], ["Co", "8n", 0, 0.331, 0.2506], ["Zn", "2b", 0.5, 0, 0], ["Zn", "2c", 0.5, 0, 0.5], ["Zn", "4j", 0, 0.1685, 0.5]], "relaxed_in": "r²SCAN", "starting_structure": "a calculated one from the Alexandria database"}, "values": {"mean_charges_e": {"Ta": 1.12, "Co": -0.43, "Zn": 0.09}, "charges_of_unlike_sites_e": {"Zn1": 0.12, "Zn2": 0.14, "Zn3": 0.05}, "mean_basin_volumes_Å3": {"Ta": 13.3, "Co": 12.8, "Zn": 11.8}}, "ground_state": {"method": "r²SCAN", "program": "our DFT code", "energy_above_hull_meV_per_atom": 43, "magnetic_order": "antiferromagnetic"}, "run_times": {"this_property": ["Our DFT code, r²SCAN single point with Bader charges (12 atoms, 576 k-points, spin-polarised): 93 s on 16 vCPUs (AMD EPYC)."]}}